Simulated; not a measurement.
{"formula": "Ag3Au7Zn2", "space_group": "P2/m", "property": "band gap", "method": {"name": "HSE06, without phonons or spin–orbit coupling", "program": "dft", "known_error": "In our tests HSE06 closed several narrow gaps, of up to 0.3 eV, and an optical one of 0.75 eV. A zero can also be false where the real crystal has a lower symmetry."}, "structure": {"cell": {"a": 4.728, "b": 2.859, "c": 15.702, "beta": 94.1}, "sites": [["Ag", "1a", 0, 0, 0], ["Ag", "2n", 0.2775, 0.5, 0.6204], ["Au", "1e", 0.5, 0.5, 0], ["Au", "2m", 0.2351, 0, 0.451], ["Au", "2m", 0.2549, 0, 0.7859], ["Au", "2n", 0.2252, 0.5, 0.1503], ["Zn", "2m", 0.2593, 0, 0.2922]], "relaxed_in": "r²SCAN", "starting_structure": "a calculated one from the Alexandria database"}, "values": {"band_gap_eV": 0.0, "band_gap_with_spin_orbit_eV": null}, "ground_state": {"method": "r²SCAN", "program": "dft", "energy_above_hull_meV_per_atom": 71, "band_gap_eV": 0.0, "band_gap_with_spin_orbit_eV": 0.0, "magnetic_order": "none"}, "notes_on_the_results": {"notes": ["HSE06 with spin–orbit coupling wasn't run, since so plain a metal would have no gap with it either."]}, "run_times": {"this_property": ["HSE06 single point with band energies (12 atoms, 72 k-points, bands at 7 k-points): 3.2 min on 16 vCPUs (Intel Xeon)."]}}